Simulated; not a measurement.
{"formula": "Co6Si2B", "space_group": "P-62m", "property": "magnetic moments under pressure", "method": {"name": "r²SCAN, from cells of slightly less and more volume with the shape and atoms relaxed, at 0 K", "program": "dft", "known_error": "In our tests of r²SCAN on three strongly magnetic metals, the net moment's fall with pressure was within 12% of the measured one in two of them, but three times too small in YFe₂, and in 29 crystals whose d ln m/d ln V was 1 or more, another meta-GGA found no magnetic order in half, and typically differed by a factor of two in the rest."}, "notes": ["The remaining notes are on the crystal's structure and ground state.", "r²SCAN puts the magnetic metals Cr, Fe and Co too low in energy beside many of their compounds, so one that has been made can seem unstable, most of all where that element is among its competing phases.", "r²SCAN can give a metal moments that are too large, or that the real one lacks, and can choose the wrong order."], "caution": "The crystal's structure or ground state is in some doubt; see the notes after the results.", "structure": {"cell": {"a": 6.212, "c": 2.705}, "sites": [["Co", "3f", 0.244, 0, 0], ["Co", "3g", 0.6073, 0, 0.5], ["Si", "2c", "1/3", "2/3", 0], ["B", "1b", 0, 0, 0.5]], "relaxed_in": "r²SCAN", "starting_structure": "a calculated one from the Alexandria database"}, "values": {"log_moment_slope_with_log_volume": 1.1, "hydrostatic_bulk_modulus_GPa": 226}, "ground_state": {"method": "r²SCAN", "program": "dft", "energy_above_hull_meV_per_atom": 44, "magnetic_order": "antiferromagnetic"}, "notes_on_the_results": {"notes": ["With 2% less and more volume (steps of 0.02 in ln V), and the shape and atoms relaxed, in the same magnetic order, the pressure changes by +4.72 and −4.33 GPa, which is a bulk modulus of 226 GPa. Each 1% of volume changes a by 0.28% and c by 0.44%.", "The integral of the spin density's size, which is 0.92 μB per atom, changes by −2.25% when squeezed and by +2.15% when stretched, so d ln m/d ln V is 1.10.", "The remaining notes are on the crystal's structure and ground state.", "In its magnetic order, a distortion strains the crystal by up to 1.3% and shifts atoms by up to 0.09 Å, which is averaged out in the structure that is given."]}, "run_times": {"this_property": ["r²SCAN relaxation in a fixed cell, 6 runs (18 atoms, 468 k-points, spin-polarised): from 52 s to 84 s (both of those: 4 steps) on 16 vCPUs (AMD EPYC), summing to 6.8 min."]}}